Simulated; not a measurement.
{"formula": "RbPrS2", "space_group": "R-3m", "property": "large polarons", "method": {"name": "r²SCAN+rVV10, by Fröhlich's model and Feynman's solution of it, from the band masses, the Born charges and the vibrations at Γ, with the response to a field in r²SCAN", "program": "our DFT code", "known_error": "In our tests on six simple semiconductors and halides, the electrons' coupling lay within 20% of the value that follows from measurements in five (listed by Devreese, arXiv:cond-mat/0004497) and was half of it in CuCl (whose measured phonon we took from memory), and holes, edges of d or f bands and compounds of Pb, Bi or Po weren't tested; none of those tests used our PAW files with 4f in the core."}, "notes": ["With 4f held in the core, the band edges are those of the other electrons, and the real crystal may have a 4f level between them.", "Masses are in electron masses, at the polar phonons' energy from each band edge, and α is the Fröhlich coupling. The model leaves out short-range forces, which can trap a carrier whatever its α.", "Here k is in the reciprocal vectors of the cell that is given.", "The remaining notes are on the crystal's structure and ground state.", "Pr is calculated as trivalent, with its 4f electrons held in the core, so their moment and levels are left out. Its PAW file is pslibrary's, regenerated with an added f projector that was set by agreement with VASP.", "The gap in r²SCAN+rVV10 is usually too narrow, but the 4f levels that are left out, above all Pr's and Tb's, can really lie inside a wide gap, and make the real one narrower still."], "structure": {"cell": {"a": 4.229, "c": 22.899}, "sites": [["Rb", "3a", 0, 0, 0], ["Pr", "3b", 0, 0, 0.5], ["S", "6c", 0, 0, 0.2339]], "relaxed_in": "r²SCAN+rVV10", "starting_structure": "a measured one from the Crystallography Open Database"}, "values": {"electron_frohlich_coupling": 2.11, "electron_polaron_binding_meV": 73, "electron_polaron_mass_m_e": 0.87, "hole_frohlich_coupling": 2.58, "hole_polaron_binding_meV": 89, "hole_polaron_mass_m_e": 1.5, "mean_longitudinal_polar_phonon_meV": 34}, "ground_state": {"method": "r²SCAN+rVV10", "program": "our DFT code", "energy_above_hull_meV_per_atom": 0, "magnetic_order_without_4f_moments": "none"}, "notes_on_the_results": {"notes": ["ε∞ is 4.54 and ε₀ is 12.0, and 1/ε∞ − 1/ε₀, as a mean over directions, is 0.135. The longitudinal polar modes that screen most lie at about 35 meV.", "Electrons, at the zone-boundary point k = (0, 0.5, 1): the conductivity mass is 0.55, and α uses ⟨√m⟩² = 0.60. Summed over the polar modes, α is 2.11, and with a mean phonon of 34 meV the length √(ħ/2mω) is 13.7 Å. The polaron is bound by 73.2 meV, and its mass is 0.87. With the band's anisotropy, the coupling is taken to add to the polaron's mass as α = 2.36 would in a round band. By direction and band, the masses run from about 0.34 to 1.5 or more, so one mass stands for them only roughly.", "Holes, at Γ: the conductivity mass is 0.84, and α uses ⟨√m⟩² = 0.89, over 2 bands. Summed over the polar modes, α is 2.58, and with a mean phonon of 33 meV the length √(ħ/2mω) is 11.3 Å. The polaron is bound by 89.5 meV, and its mass is 1.5. With the band's anisotropy, the coupling is taken to add to the polaron's mass as α = 2.93 would in a round band. The bands' mixing, which is left out, would make the polaron heavier. By direction and band, the masses run from about 0.30 to 2.6 or more, so one mass stands for them only roughly."]}, "run_times": {"this_property": ["Our DFT code, r²SCAN+rVV10 finite-difference Γ-point phonons with their ground state (4 atoms, 196 k-points): 74 s on 16 vCPUs (AMD EPYC).", "Our DFT code, r²SCAN DFPT permittivity and Born charges with their ground state (4 atoms, 196 k-points, 256-point k-mesh for the field's response in a reduced basis, 672-point k-mesh for the sum of the electric susceptibility): 1.9 min on 4 vCPUs (AMD EPYC).", "Our DFT code, r²SCAN+rVV10 single point with band energies, 2 runs (4 atoms, 100 k-points): 6 s (bands at 98 k-points) and 7 s (bands at 56 k-points) on 4 vCPUs (AMD EPYC).", "Together these used 28 vCPU-minutes."]}}